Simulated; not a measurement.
{"formula": "WMo3Te2Se2S4", "space_group": "P3m1", "property": "plasma frequency and Fermi velocity", "method": {"name": "r²SCAN+rVV10", "program": "The DFT code and BoltzTraP2 26.3.1", "known_error": "In our tests on 28 metals, its plasma frequencies missed the measured ones by 13% in the median and were mostly too high, most of all in the magnets Fe and FeSn, at 1.7 and 2.6 times the measured."}, "notes": ["BoltzTraP2 interpolated the bands from 305 irreducible k-points. The sums over the Fermi surface are at 300 K, without spin–orbit coupling. The plasma frequency is Drude's, unscreened. All electrons are taken to have one mean free path λ, which isn't calculated. Correlations that make electrons heavier are left out."], "caution": "Some of these results are doubtful; see the notes after them.", "values": {"plasma_frequency_eV": 0.56, "rms_fermi_velocity_1e5_m_per_s": 1.94, "resistivity_times_mean_free_path_1e-16_ohm_m2": 331, "lowest_plasma_frequency_eV": 0.0, "highest_plasma_frequency_eV": 0.69, "resistivity_times_mean_free_path_along_best_axis_1e-16_ohm_m2": 221, "resistivity_times_mean_free_path_along_worst_axis_1e-16_ohm_m2": null}, "structure": {"cell": {"a": 3.286, "c": 26.172}, "sites": [["W", "1a", 0, 0, 0], ["Mo", "1a", 0, 0, 0.4852], ["Mo", "1b", "1/3", "2/3", 0.243], ["Mo", "1b", "1/3", "2/3", 0.7419], ["Te", "1a", 0, 0, 0.6694], ["Te", "1a", 0, 0, 0.8145], ["Se", "1a", 0, 0, 0.1795], ["Se", "1a", 0, 0, 0.3066], ["S", "1b", "1/3", "2/3", 0.0583], ["S", "1b", "1/3", "2/3", 0.4271], ["S", "1b", "1/3", "2/3", 0.5433], ["S", "1b", "1/3", "2/3", 0.9417]], "relaxed_in": "r²SCAN+rVV10", "starting_structure": "a calculated one from the Alexandria database"}, "ground_state": {"method": "r²SCAN+rVV10", "program": "dft", "energy_above_hull_meV_per_atom": 58, "magnetic_order": "none"}, "notes_on_the_results": {"notes": ["The plasma frequency is 0.69 eV in the ab plane and 0.00 along c, with a root mean square of 0.56. On their own k-mesh, these sums have 0.065 states per eV and atom at the Fermi level.", "The resistivity times λ is 221 × 10⁻¹⁶ Ω m² in the ab plane and over 100000 along c, with a harmonic mean of 331. A product of over 999 isn't given as a value, since it is only rough, and the k-mesh's noise can make it far too low.", "A plasma frequency under 0.2 eV may be mostly the k-mesh's noise.", "In this method it has few carriers, whose number rests on a slight overlap of the bands, so these figures are only rough.", "The remaining notes are on the crystal's structure and ground state.", "The ground state's bands, in r²SCAN+rVV10, touch or overlap only slightly, and that functional can close a real gap."]}, "run_times": {"this_property": ["r²SCAN+rVV10 single point with band energies, 5 runs (12 atoms, 225 k-points): from 16 s (bands at 48 k-points) to 44 s (bands at 320 k-points) on 16 vCPUs (AMD EPYC), summing to 2.8 min.", "BoltzTraP2, band interpolation and Boltzmann transport, 3 runs (12 atoms, 3 bands): from 2 s (48 irreducible k-points) to 3 s (305 irreducible k-points) on 4 vCPUs (AMD EPYC), summing to 7 s.", "Together these used 44 vCPU-minutes."]}}